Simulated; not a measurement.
{"formula": "NiSe2", "space_group": "Pa-3", "property": "relaxed structure and ground state", "method": {"name": "BEEF-vdW", "program": "VASP 6.6.1", "in_general": "The crystal is relaxed with density functional theory in VASP, a plane-wave PAW code, using BEEF-vdW, a nonlocal van der Waals functional that was trained on molecules, solids and surfaces, with spin. DFT starts from a learned potential's guess (PET-MAD or PET-OMat) where that lies near the starting structure, and from the starting structure too where the guess goes far. A few collinear magnetic orders are tried wherever a moment survives, and the relaxation keeps the starting symmetry unless such an order lowers it. All this is at 0 K, for perfectly ordered crystals, without zero-point energy, spin–orbit coupling or a Hubbard U. VASP gives the energies, forces and stresses, and our own optimiser moves the atoms and the cell, with the stress corrected for the finite cutoff."}, "structure": {"cell": {"a": 6.017}, "sites": [["Ni", "4a", 0, 0, 0], ["Se", "8c", 0.3808, 0.3808, 0.3808]], "relaxed_in": "BEEF-vdW", "starting_structure": "a measured one from the Crystallography Open Database", "before_relaxation": {"space_group": "Pa-3", "cell": {"a": 5.961}, "sites": [["Ni", "4a", 0, 0, 0], ["Se", "8c", 0.38, 0.38, 0.38]]}}, "values": {"volume_Å3_per_atom": 18.16, "density_g_per_cm3": 6.6, "formation_energy_eV_per_atom": -0.183, "band_gap_eV": 0.0, "magnetic_order": "none"}, "measured": ["Measured at an unlisted temperature: a = 5.961 Å (Adachi et al., Journal of the Physical Society of Japan 26, 631, 1969; COD 1537617). The relaxed volume is 2.8% larger. In the measured cell, the relaxed fractional coordinates put every atom within 0.01 Å of its measured place."], "notes_on_the_results": {"notes": ["Relaxed NiSe₂: space group Pa-3, 12 atoms in the primitive cell, 18.16 Å³ per atom, 6.60 g/cm³", "Neighbours: Ni has 6 Se at 2.51 Å [NiSe₆ octahedron, angles 85 to 95°]. Se has 1 Se at 2.48 Å and 3 Ni at 2.51 Å.", "Formation energy: −0.183 eV per atom, from ferromagnetic fcc Ni (space group Fm-3m) and trigonal Se (space group P3_121).", "Magnetism: no moments.", "This is the lowest state found from two collinear starts. On the structure relaxed from parallel spins, rougher runs with fewer k-points give the states these energies in meV per Ni: parallel, −2.0; no moments, 0. With each relaxed and with the full k-points, none of them keeps its moments.", "Band gap (BEEF-vdW): none, so it is a metal. The density of states at the Fermi level, averaged over about 0.1 eV, is 0.66 per eV per atom."]}, "run_times": {"this_calculation": ["VASP, BEEF-vdW single point, 6 runs (12 atoms): from 30 s (108 k-points, light settings) to 2.5 min (250 k-points, spin-polarised) on 16 vCPUs, summing to 8.9 min.", "The learned potential PET-OMat, finite-difference Hessian to precondition DFT's relaxation (12 atoms): 12 s on 4 vCPUs (AMD EPYC).", "VASP, BEEF-vdW relaxation (12 atoms, 5×5×5 k-mesh, 5 steps): 4.0 min on 16 vCPUs (AMD EPYC).", "VASP, BEEF-vdW single point with band energies (12 atoms, 250 k-points, bands at 48 k-points): 3.0 min on 16 vCPUs (AMD EPYC).", "Together these used 4.3 vCPU-hours."]}}